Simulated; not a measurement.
{"material": "amorphous Zr₇₁Ta₂₉ oxide", "family": "optical oxide films and glasses", "design": {"base": "Zr", "second": "Ta", "second_percent": 29, "third": null, "third_percent": 0, "fourth": null, "fourth_percent": 0}, "nominal_atomic_percent": {"O": 68.2, "Ta": 9.22, "Zr": 22.58}, "method": "One cell of this glass, which learned potentials quenched from the melt and DFT then relaxed. One cell's values scatter about the glass's. Springs kept the hot anions from pairing. So fast a quench leaves more disorder than a real glass has, and the composition may really crystallise or unmix. VASP then calculated the cells in r²SCAN+rVV10 at one k-point, without spin. A cell counts as relaxed if no force is over 0.15 eV/Å. A learned potential proposes how the ions follow a strain or a field, and directions in which it slides are pinned. That can leave one cell's modulus a fifth too high. The moduli are Voigt's averages, an upper bound. Neighbours are counted within 1.32 times the cation's usual distance to its three nearest anions, and their means are over the cations. The mean bond length averages each kind of bond's median. The formation energy is from the elements' crystals and molecules, whose runs had their own cutoff and k-meshes, with no correction. The electrons' responses are plain r²SCAN's. The spectrum is of independent electrons on a finer mesh, with the empty bands raised by HSE06's shift. Tauc's line is fitted where α is 30,000 to 200,000 per cm, and no gap is given where it ends well below the cells' lowest transitions. The index is at 633 nm, from ε∞ in a finite field, with that spectrum's dispersion.", "check_against_measurements": {"summary": "Against measurements on dense films and bulk glasses of oxides and oxynitrides, this method's mean error, and its root-mean-square error in a change, were: density 1% low and 5% (45 cases); Young's modulus 18% low and 21% (29 cases); index 1% high and 3% (34 cases); dielectric constant κ 3% low and 37% (76 cases); Tauc gap 13% low and 23% (31 cases, and 1 with no value). Over amorphous materials of all sorts, they were 1% high and 2% for 50 bond lengths, and 1% high and 13% for 53 coordination numbers. No formation energy or thermal conductivity was compared.", "properties": {"density": {"bar": "met", "least_change_taken_as_resolved": "12%"}, "Young's modulus": {"bar": "missed, with an error in a change of 21% (23% among films), against a bar of 11% and 64% for predicting no change", "least_change_taken_as_resolved": "26%"}, "refractive index": {"bar": "missed, with an error in a change of 4.1% among films, against a bar of 3.5% and 19% for predicting no change", "least_change_taken_as_resolved": "7%"}, "dielectric constant κ": {"bar": "missed, with an error in a change of 37% (45% among films), against a bar of 15% and 90% for predicting no change", "least_change_taken_as_resolved": "57%"}, "Tauc gap": {"bar": "missed, with an error in a change of 23%, against a bar of 9% and 39% for predicting no change", "least_change_taken_as_resolved": "26%"}, "mean bond length": {"bar": "missed, with an error in a change of 2.7% among films, against a bar of 2% and 22% for predicting no change", "least_change_taken_as_resolved": "4%"}, "mean coordination number": {"bar": "missed, with an error in a change of 13% (15% among films), against a bar of 10% and 69% for predicting no change", "least_change_taken_as_resolved": "17%"}}}, "known_limit": "In the comparison with measurements, five of nine films with much La or Zr had a calculated κ of 1.6 to 1.8 times the measured one, though two of LaLuO₃ had a third too little. So a rise in κ that comes from adding either may not be real.", "atoms_in_the_cell": {"O": 66, "Ta": 8, "Zr": 23}, "density_g_per_cm3": 5.719, "youngs_modulus_gpa": 98.497, "mean_coordination": 6.0, "mean_bond_length_angstrom": 2.074, "formation_energy_ev_per_atom": -3.449, "static_dielectric_constant": 17.524, "refractive_index": 2.08, "tauc_gap_ev": 5.193, "bulk_modulus_gpa": 93.977, "shear_modulus_gpa": 37.16, "electronic_dielectric_constant": 4.175, "hse06_gap_between_levels_at_gamma_ev": 5.131, "failures": [], "structure_from_the_learned_potential": {"cubic_cell_side_angstrom": 11.029, "positions_angstrom": {"O": [[8.745, 10.593, 8.415], [3.775, 10.366, 5.555], [10.424, 0.501, 6.68], [8.078, 8.584, 0.851], [1.649, 9.505, 1.239], [6.748, 8.014, 4.84], [4.836, 4.08, 10.896], [0.366, 8.864, 3.739], [6.16, 10.607, 4.994], [1.305, 0.126, 3.055], [5.157, 6.963, 9.27], [6.349, 4.503, 8.657], [4.218, 2.36, 8.083], [9.037, 10.096, 3.454], [9.972, 2.934, 7.431], [8.223, 1.334, 5.424], [5.038, 3.522, 2.479], [9.095, 5.446, 9.358], [8.317, 3.805, 2.275], [3.278, 7.875, 0.043], [4.029, 10.78, 8.027], [9.258, 6.099, 4.674], [2.468, 3.58, 3.86], [8.255, 2.549, 9.115], [4.829, 1.326, 10.339], [3.071, 10.372, 10.343], [10.692, 2.715, 4.685], [9.687, 8.139, 6.516], [5.615, 9.124, 0.092], [7.407, 6.262, 0.052], [2.161, 2.311, 1.514], [2.876, 5.52, 8.911], [7.482, 6.368, 6.969], [1.729, 1.567, 8.044], [8.121, 0.377, 11.01], [8.491, 8.019, 9.369], [9.873, 6.169, 1.343], [0.3, 3.898, 2.236], [4.66, 2.286, 5.281], [3.678, 5.928, 3.811], [4.301, 7.653, 6.188], [0.5, 6.107, 3.691], [1.491, 6.646, 6.308], [6.271, 4.923, 4.808], [2.248, 5.202, 0.81], [1.355, 3.757, 6.599], [7.319, 1.224, 2.623], [5.541, 8.787, 2.621], [7.366, 6.359, 2.725], [2.636, 2.651, 10.207], [0.972, 9.261, 6.184], [6.968, 2.941, 0.276], [2.75, 8.119, 8.494], [3.202, 9.025, 3.46], [0.56, 9.854, 9.096], [4.211, 0.415, 1.824], [6.528, 1.345, 7.689], [3.751, 4.879, 6.621], [0.664, 4.039, 9.274], [5.184, 6.299, 1.227], [10.429, 8.902, 0.453], [10.092, 3.057, 10.971], [0.176, 7.013, 10.064], [1.731, 1.203, 5.201], [10.325, 1.105, 1.994], [6.233, 9.487, 8.6]], "Ta": [[9.798, 3.764, 9.193], [9.521, 7.267, 10.863], [7.417, 6.35, 5.143], [7.72, 0.202, 4.072], [6.598, 7.615, 1.535], [3.169, 0.928, 9.214], [0.471, 2.136, 6.297], [3.068, 6.711, 7.22]], "Zr": [[4.149, 2.254, 1.062], [4.484, 9.0, 9.326], [4.984, 0.81, 6.433], [10.813, 10.062, 2.19], [6.13, 2.715, 9.366], [4.897, 8.883, 4.663], [7.543, 9.751, 10.066], [6.469, 4.528, 1.46], [3.907, 5.923, 10.658], [2.095, 5.3, 2.916], [10.446, 9.678, 7.54], [3.743, 9.579, 1.484], [9.744, 5.071, 2.917], [4.374, 4.198, 4.737], [1.014, 2.104, 3.27], [8.547, 1.296, 7.459], [1.344, 8.655, 10.428], [1.11, 3.578, 0.268], [8.6, 1.876, 1.127], [7.075, 6.303, 8.919], [1.941, 10.159, 4.697], [11.023, 7.525, 5.216], [2.6, 3.674, 8.097]]}}, "structure_relaxed_by_dft": {"cubic_cell_side_angstrom": 11.014, "positions_angstrom": {"O": [[8.749, 10.585, 8.429], [3.751, 10.364, 5.549], [10.405, 0.512, 6.681], [8.095, 8.545, 0.829], [1.654, 9.436, 1.257], [6.739, 8.012, 4.831], [4.811, 4.064, 10.894], [0.339, 8.866, 3.748], [6.146, 10.595, 5.012], [1.321, 0.113, 3.009], [5.107, 6.934, 9.198], [6.357, 4.501, 8.661], [4.196, 2.332, 8.08], [9.012, 10.089, 3.437], [9.936, 2.951, 7.399], [8.226, 1.345, 5.411], [5.031, 3.527, 2.496], [9.078, 5.458, 9.371], [8.314, 3.811, 2.257], [3.299, 7.864, 0.051], [4.022, 10.744, 8.04], [9.265, 6.073, 4.687], [2.476, 3.581, 3.836], [8.244, 2.526, 9.123], [4.8, 1.321, 10.321], [3.079, 10.35, 10.365], [10.665, 2.77, 4.641], [9.681, 8.121, 6.534], [5.636, 9.086, 0.089], [7.342, 6.264, 0.044], [2.17, 2.312, 1.503], [2.865, 5.495, 8.916], [7.476, 6.336, 6.942], [1.715, 1.569, 7.988], [8.073, 0.377, 11.013], [8.504, 7.996, 9.337], [9.847, 6.13, 1.309], [0.322, 3.908, 2.207], [4.616, 2.275, 5.29], [3.685, 5.937, 3.83], [4.32, 7.672, 6.229], [0.508, 6.113, 3.681], [1.51, 6.642, 6.33], [6.283, 4.886, 4.793], [2.258, 5.194, 0.797], [1.355, 3.768, 6.565], [7.292, 1.257, 2.63], [5.53, 8.774, 2.624], [7.367, 6.361, 2.742], [2.602, 2.625, 10.173], [0.974, 9.246, 6.19], [6.934, 2.93, 0.286], [2.725, 8.111, 8.517], [3.185, 9.004, 3.474], [0.606, 9.92, 9.096], [4.215, 0.405, 1.851], [6.515, 1.331, 7.692], [3.749, 4.869, 6.626], [0.653, 4.03, 9.246], [5.166, 6.285, 1.252], [10.433, 8.896, 0.417], [10.07, 3.061, 10.948], [0.215, 7.003, 10.014], [1.687, 1.212, 5.16], [10.321, 1.122, 1.989], [6.246, 9.433, 8.57]], "Ta": [[9.767, 3.767, 9.172], [9.538, 7.25, 10.829], [7.41, 6.337, 5.105], [7.697, 0.209, 4.067], [6.589, 7.609, 1.523], [3.122, 0.91, 9.206], [0.441, 2.163, 6.26], [3.091, 6.697, 7.243]], "Zr": [[4.158, 2.237, 1.085], [4.483, 8.981, 9.313], [4.96, 0.796, 6.443], [10.802, 10.042, 2.178], [6.109, 2.704, 9.356], [4.888, 8.871, 4.671], [7.55, 9.73, 10.047], [6.464, 4.53, 1.467], [3.904, 5.912, 10.656], [2.111, 5.312, 2.905], [10.445, 9.672, 7.547], [3.734, 9.549, 1.497], [9.75, 5.055, 2.924], [4.374, 4.18, 4.719], [1.009, 2.093, 3.24], [8.531, 1.298, 7.453], [1.364, 8.656, 10.395], [1.106, 3.581, 0.25], [8.584, 1.885, 1.132], [7.057, 6.321, 8.884], [1.924, 10.153, 4.686], [0.004, 7.506, 5.231], [2.593, 3.662, 8.071]]}}, "run_times": ["melt and quench on the learned potential PET-MAD-S 1.6 (with VASP's single points, to correct its pressure), 6 runs (97 to 104 atoms): 4,891 to 10,771 s each on 4 vCPUs (AMD EPYC).", "r²SCAN+rVV10 relaxation in VASP, 6 runs (97 to 104 atoms): 375 to 1,068 s each on 16 vCPUs (AMD EPYC, Intel Xeon).", "r²SCAN response to a field in VASP, 4 runs (97 to 104 atoms): 1,674 to 2,140 s each on 16 vCPUs (AMD EPYC).", "r²SCAN+rVV10 force constants in VASP, 4 runs (97 to 104 atoms): 535 to 823 s each on 16 vCPUs (AMD EPYC, Intel Xeon).", "r²SCAN+rVV10 elastic constants in VASP, 6 runs (97 to 104 atoms): 705 to 1,504 s each on 16 vCPUs (AMD EPYC).", "HSE06 levels in VASP, 4 runs (97 to 104 atoms): 216 to 280 s each on 16 vCPUs (AMD EPYC, Intel Xeon).", "r²SCAN optical spectrum in VASP, 4 runs (97 to 104 atoms): 777 to 1,020 s each on 16 vCPUs (AMD EPYC)."]}